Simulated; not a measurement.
{"formula": "Pd3Au4Zn", "space_group": "C2/m", "property": "Mössbauer parameters", "of": {"nucleus": "197Au"}, "method": {"name": "r²SCAN", "program": "dft", "known_error": "Those of linear gold(I) were 11 to 38% too small, and those of square-planar gold(III) up to 1.9 mm/s off, most of all where the measured one is near zero."}, "notes": ["Spin–orbit coupling is left out, which can move the gradients at and beside Au. In our tests it moved some heavy elements' by next to nothing, and Bi's in Bi₂Se₃ by over half."], "structure": {"cell": {"a": 18.16, "b": 2.911, "c": 4.869, "beta": 94.14}, "sites": [["Pd", "2a", 0, 0, 0], ["Pd", "4i", 0.2505, 0, 0.7485], ["Au", "4i", 0.1219, 0, 0.3804], ["Au", "4i", 0.375, 0, 0.1234], ["Zn", "2d", 0, 0.5, 0.5]], "relaxed_in": "r²SCAN", "starting_structure": "a calculated one from the Alexandria database"}, "values": {"sites": {"Au1": {"isomer_shift_mm_per_s": null, "quadrupole_splitting_mm_per_s": -0.74, "Vzz_1e21_V_per_m2": -6.4, "asymmetry": 0.76, "Vzz_axis": "at 80° to its shortest bond (to Zn)"}, "Au2": {"isomer_shift_mm_per_s": null, "quadrupole_splitting_mm_per_s": 0.54, "Vzz_1e21_V_per_m2": 4.73, "asymmetry": 0.7, "Vzz_axis": "at 14° to its shortest bond (to Pd)"}}}, "ground_state": {"method": "r²SCAN", "program": "dft", "energy_above_hull_meV_per_atom": 85, "magnetic_order": "none"}, "notes_on_the_results": {"notes": ["The parameters are for atoms at rest. Velocities are for the γ ray of 77.3 keV. The splitting has the sign of eQVzz, for the ground level's tabulated quadrupole moment Q of +547 mb (Stone, IAEA, INDC(NDS)-0833, 2021). A site's number counts its element's sites in the structure's order.", "At Au1 the isomer shift comes out as +0.26 mm/s.", "At Au2 the isomer shift comes out as +0.15 mm/s.", "By Löwdin's projections in the DFT code, Au1's d orbitals hold 9.75 electrons, and dxy + dx²−y² − (dxz + dyz)/2 − dz² is 0.00, with z along the axis of Vzz; Au2's d orbitals hold 9.75 electrons, and dxy + dx²−y² − (dxz + dyz)/2 − dz² is 0.00, with z along the axis of Vzz. These counts move charge from anions to cations, so they compare only between sites with like neighbours, and to about 0.03 electron. A positive imbalance makes Vzz more positive, but uneven p orbitals, which aren't counted, often outweigh it.", "The isomer shift is against a source in Pt, from the density at the nucleus by a straight line that is fitted to the measured shifts of 12 sites. It misses those by nearly a fifth of their range, so the shift isn't given as a value."]}, "run_times": {"this_property": ["r²SCAN single point with electric field gradients (8 atoms, 3,240 k-points): 2.8 min on 16 vCPUs (Intel Xeon).", "r²SCAN single point with electric field gradients on a coarser k-mesh as a check (8 atoms, 1,750 k-points): 1.8 min on 4 vCPUs (Intel Xeon).", "r²SCAN single point (8 atoms, 720 k-points): 22 s on 16 vCPUs (AMD EPYC).", "Together these used 58 vCPU-minutes."]}}